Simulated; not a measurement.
{"film": "amorphous InGaZnO₄", "defect": "an oxygen vacancy", "method": "Plane-wave PAW DFT in VASP 6.6.1, with the potentials In_d, Ga_d_GW, Zn, O and H, at 450 eV, in a periodic amorphous cell of about 72 metal atoms, made self-consistent at the one k-point (¼, ¼, ¼). Each run begins with a rough one in PBEsol, which in a charged cell gives a BRMIX warning, as it starts from neutral atoms. Every run is a single point at a structure that r²SCAN relaxed in our DFT code, in a cell that a learned potential had quenched. A defect's structure is a minimum from a search about one site. It needn't be the lowest there, nor its charge the stable one. The cell has one defect for about 100 O, and a uniform background cancels any charge. Its O are matched to the perfect film's by the least movement, which also names any vacant site, and a distance from the defect is from the nearest of that site and its H. r²SCAN and LAK are meta-GGAs, and HSE06 is a screened hybrid. A shift is a core electron's binding energy, as XPS sees it, less its element's mean in the perfect cell. An initial-state shift has no hole, and is that of the depth of r²SCAN's 1s level, for the metals too. A shift with the hole comes from the cost in total energy of taking an electron from one atom's O 1s, In 3d, Ga 2p or Zn 2p shell and out of the cell, while the valence electrons relax, without spin, and the atoms and the other core electrons are held. That cost less the 1s level's depth is set against its mean over eight O, or two atoms of that metal, drawn at random from the perfect cell, and the difference is added to the initial-state shift. A defect's cell is aligned with the perfect one on the levels of the half of the atoms that lie furthest from the defect. The atoms described are any hydroxyl's O, the nearest metal to any H on metal and, where electrons are trapped, the nearby metal or pair of metals whose spheres gain most s electrons in r²SCAN. Beside an H, those must also match the metals that hold the electrons in our DFT code. If that leaves no O or no metal, the most changed one is added, which is that within 4 Å whose 1s level the defect moves most, up or down. In, Ga and Zn count as bonded to O within 2.65, 2.35 and 2.5 Å, and to H within 2.45, 2.2 and 2.25, and H to O within 1.3.", "film's_making": "The film is modelled by 8 cubic, periodic and stoichiometric cells of 168 atoms, with no surface and no hydrogen of their own. A learned potential cooled each from a melt, at 10 K/ps from 1,900 to 700 K, at no pressure. r²SCAN relaxed the cells to zero pressure, though a cube keeps a shear stress of about 1 GPa, and aged them: it put a vacancy (neutral, and +2) or a proton at each O, or a hydride beside each metal atom, relaxed, undid that and relaxed again, and kept any form that was over 0.04 eV lower with no O–O or metal–metal bond. A wider search can still find lower ones. A sputtered or ALD film isn't made so, and its structure may differ.", "known_errors": "An initial-state shift can have the wrong sign beside a defect: in our first 450 or so defects, r²SCAN's hole added 0.4 to 1.0 eV at a hydroxyl, and took 0.3 to 1.0 eV from a metal with trapped electrons, 0.2 ± 0.1 from a hydride's metal and 0.1 ± 0.2 from an O beside a vacancy. Beside a charged defect that was alone, with no free carriers, the shifts would be roughly 0.2 eV higher for each positive charge and lower for each negative one, which can be 100% of them, and that isn't added. The few drawn atoms leave the zero of the shifts with a hole unsure by about 0.04 eV, or 8% of a shift of 0.5 eV. In five defects' cells, a cutoff of 600 eV or four k-points moved r²SCAN's shifts by at most 0.01 eV, or 2% of their mean size. Between gases, such shifts were within about 5% of those of PySCF with all electrons, though each metal had only two or three gases. No larger cell was tried, and no second code has repeated a film.", "lab_check": "Against hydroxyls' measured O 1s shifts in eight crystalline hydroxides and oxyhydroxides, r²SCAN's were 14% (0.16 eV) off on average, mostly too small, which passes our bar of 25%. LAK's and HSE06's were 12% off. In amorphous InGaZnO₄, ZnGa₂O₄ and ZnAl₂O₄, seven separations of O 1s from a metal's line, less the same in that metal's own oxide, were 92% (0.23 eV) off in r²SCAN, which misses that bar, though the sources themselves scatter by 0.1 to 0.3 eV. The shifts of metal–metal bonds in GaSe and InSe had the right sign and were 33% too small, but are too few for a test. No shift at a vacancy or a hydride was checked.", "series": "XPS shifts: oxygen vacancies in amorphous InGaZnO₄", "cell": {"name": "cell 6, site 166", "atoms_with_no_defect": "In24 Ga24 Zn24 O96", "side_Å": 12.75, "film's_density_g/cm³": 5.84}, "charge": "0", "metals_about_the_vacant_site_in_the_perfect_film": "InGaZn2", "atoms_within_4_Å_of_the_defect_or_described_below,_by_their_numbers_in_this_cell,_xyz_in_Å": "the vacant site: 0.00 0.00 0.00; Ga 43: 0.62 1.11 1.25; In 11: 2.18 -0.63 -0.05; O 108: -1.00 0.79 2.08; Zn 57: -2.25 -0.32 1.04; Zn 48: -1.79 0.18 -1.77; O 159: -1.50 -2.05 0.35; O 83: -0.84 1.89 -1.93; O 86: -0.99 -1.30 -2.66; Zn 54: -0.79 -2.81 -1.26; O 165: 1.72 -0.43 -2.66; O 116: 0.36 2.99 1.11; Zn 61: 0.99 1.38 -2.75; O 114: -3.26 0.30 -0.54; O 110: 2.45 -2.16 1.43; In 8: -1.21 3.39 -0.35; O 163: 1.77 1.54 2.77; O 121: 1.10 -3.28 -1.15; Zn 67: -1.19 -0.29 3.74; Ga 26: -1.86 -2.96 1.92; Ga 34: 0.53 -1.42 -3.70", "atoms": [{"line": "O 1s of atom 114", "is": "the most changed O within 4 Å", "neighbours_(and_how_many_O_each_metal_has)": "Ga at 1.92 Å (5 O), Zn at 1.92 Å (3 O), Zn at 1.97 Å (4 O)", "from_the_defect_Å": 3.32, "in_the_perfect_film": "Ga at 1.86 Å (5 O), Zn at 1.93 Å (4 O), Zn at 1.98 Å (5 O)", "moved_from_there_Å": 0.29, "initial-state_shift_in_r²SCAN_eV": 0.24, "of_which_the_change_from_the_perfect_film_eV": 0.78, "shift_with_the_hole_eV": {"r²SCAN": 0.09, "LAK": 0.11, "HSE06": 0.07}}, {"line": "In 3d of atom 11", "is": "a metal with a share of the trapped electrons", "neighbours": "O at 2.06, 2.14 and 2.25 Å; nearest metal Ga at 2.68 Å", "from_the_defect_Å": 2.27, "in_the_perfect_film": "O at 2.10, 2.13, 2.18, 2.21, 2.23 and 2.27 Å; nearest metal Zn at 3.03 Å", "moved_from_there_Å": 0.66, "s_electrons_gained_in_r²SCAN": 0.13, "initial-state_shift_in_r²SCAN_eV": 0.46, "of_which_the_change_from_the_perfect_film_eV": 0.77, "shift_with_the_hole_eV": {"r²SCAN": 0.08, "LAK": 0.07, "HSE06": 0.07}}, {"line": "Ga 2p of atom 43", "is": "a metal with a share of the trapped electrons", "neighbours": "O at 1.85, 1.90 and 1.95 Å; nearest metal In at 2.68 Å", "from_the_defect_Å": 1.79, "in_the_perfect_film": "O at 1.88, 1.89, 1.95, 1.97 and 2.00 Å; nearest metal Zn at 3.01 Å", "moved_from_there_Å": 0.15, "s_electrons_gained_in_r²SCAN": 0.13, "initial-state_shift_in_r²SCAN_eV": 0.55, "of_which_the_change_from_the_perfect_film_eV": 0.48, "shift_with_the_hole_eV": {"r²SCAN": 0.09, "LAK": 0.04, "HSE06": 0.09}}], "other_atoms_within_4_Å": {"columns": "the atom (and its neighbours), its distance from the defect in Å, its initial-state shift in r²SCAN, and the change in that from the perfect film, in eV", "rows": ["O 108 (Ga2Zn2) 2.44 0.14 0.40", "Zn 57 (4 O, was 5 O) 2.50 0.22 0.64", "Zn 48 (3 O, was 4 O) 2.53 0.77 0.81", "O 159 (GaZn2) 2.56 -0.47 0.27", "O 83 (In2Zn2) 2.83 0.63 0.18", "O 86 (GaZn2, was Ga2Zn2) 3.12 -0.08 -0.25", "Zn 54 (4 O) 3.18 -0.57 -0.25", "O 165 (Ga2Zn, was InGa2Zn) 3.20 0.12 -0.30", "O 116 (In2GaZn) 3.20 0.33 0.06", "Zn 61 (4 O) 3.23 0.53 0.04", "O 110 (InGaZn2) 3.56 -0.04 -0.18", "In 8 (5 O, was 4 O) 3.61 0.48 -0.02", "O 163 (InGa2Zn) 3.63 0.92 0.25", "O 121 (Zn3, was InZn3) 3.65 -0.66 -0.57", "Zn 67 (5 O) 3.93 -0.32 0.16", "Ga 26 (4 O) 3.99 -0.34 0.14", "Ga 34 (4 O) 3.99 0.09 -0.12"]}, "initial-state_shifts_in_r²SCAN_of_the_cell's_95_O": {"mean_change_from_the_perfect_film_of_the_10_within_4_Å_eV": 0.07, "greatest_eV": {"here": 0.92, "at_the_same_sites_in_the_perfect_film": 0.78}, "number_over_+0.8_eV": {"here": 2, "at_the_same_sites_in_the_perfect_film": 0}}, "mean_seconds_for_one_hole_on_16_vCPUs,_with_the_last_two_starting_from_r²SCAN's_orbitals": {"the start in PBEsol": 221, "r²SCAN": 427, "LAK": 489, "HSE06": 2503}, "run_times": ["r²SCAN ground state, with core levels and field gradients, in VASP, 2 runs (167 to 168 atoms): 464 to 497 s each on 16 vCPUs (AMD EPYC, Intel Xeon).", "single points with a core hole in r²SCAN, then LAK, then HSE06, in VASP, 3 runs (167 atoms): 2,491 to 4,499 s each on 16 vCPUs (AMD EPYC, Intel Xeon).", "LAK ground state, with core levels and field gradients, in VASP (167 atoms): 895 s on 16 vCPUs (Intel Xeon).", "HSE06 ground state, with core levels and field gradients, in VASP (167 atoms): 2,487 s on 16 vCPUs (AMD EPYC)."]}